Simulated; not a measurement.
{"material": "amorphous In₅₁Zn₃₇Ga₁₂ oxide", "family": "amorphous oxide semiconductors", "design": {"base": "In", "second": "Ga", "second_percent": 12, "third": "Zn", "third_percent": 37, "fourth": null, "fourth_percent": 0}, "nominal_atomic_percent": {"Ga": 5.18, "In": 22.03, "O": 56.8, "Zn": 15.98}, "method": "One cell of this glass, which learned potentials quenched from the melt and DFT then relaxed. One cell's values scatter about the glass's. Springs kept the hot anions from pairing. So fast a quench leaves more disorder than a real glass has, and the composition may really crystallise or unmix. VASP then calculated the cells in r²SCAN+rVV10 at one k-point, without spin. A cell counts as relaxed if no force is over 0.15 eV/Å. A learned potential proposes how the ions follow a strain or a field, and directions in which it slides are pinned. That can leave one cell's modulus a fifth too high. The moduli are Voigt's averages, an upper bound. Neighbours are counted within 1.32 times the cation's usual distance to its three nearest anions, and their means are over the cations. The mean bond length averages each kind of bond's median. The formation energy is from the elements' crystals and molecules, whose runs had their own cutoff and k-meshes, with no correction. The electrons' responses are plain r²SCAN's. The spectrum is of independent electrons on a finer mesh, with the empty bands raised by HSE06's shift. Tauc's line is fitted where α is 30,000 to 200,000 per cm, and no gap is given where it ends well below the cells' lowest transitions. The index is at 633 nm, from ε∞ in a finite field, with that spectrum's dispersion.", "check_against_measurements": {"summary": "Against measurements on dense films and bulk glasses of oxides and oxynitrides, this method's mean error, and its root-mean-square error in a change, were: density 1% low and 5% (45 cases); Young's modulus 18% low and 21% (29 cases); index 1% high and 3% (34 cases); dielectric constant κ 3% low and 37% (76 cases); Tauc gap 13% low and 23% (31 cases, and 1 with no value). Over amorphous materials of all sorts, they were 1% high and 2% for 50 bond lengths, and 1% high and 13% for 53 coordination numbers. No formation energy or thermal conductivity was compared.", "properties": {"density": {"bar": "met", "least_change_taken_as_resolved": "12%"}, "Young's modulus": {"bar": "missed, with an error in a change of 21% (23% among films), against a bar of 11% and 64% for predicting no change", "least_change_taken_as_resolved": "26%"}, "refractive index": {"bar": "missed, with an error in a change of 4.1% among films, against a bar of 3.5% and 19% for predicting no change", "least_change_taken_as_resolved": "7%"}, "dielectric constant κ": {"bar": "missed, with an error in a change of 37% (45% among films), against a bar of 15% and 90% for predicting no change", "least_change_taken_as_resolved": "57%"}, "mean bond length": {"bar": "missed, with an error in a change of 2.7% among films, against a bar of 2% and 22% for predicting no change", "least_change_taken_as_resolved": "4%"}, "mean coordination number": {"bar": "missed, with an error in a change of 13% (15% among films), against a bar of 10% and 69% for predicting no change", "least_change_taken_as_resolved": "17%"}}}, "atoms_in_the_cell": {"Ga": 5, "In": 23, "O": 58, "Zn": 16}, "density_g_per_cm3": 6.248, "youngs_modulus_gpa": 99.823, "mean_coordination": 5.023, "mean_bond_length_angstrom": 2.081, "formation_energy_ev_per_atom": -1.711, "bulk_modulus_gpa": 101.212, "shear_modulus_gpa": 37.369, "failures": [], "structure_from_the_learned_potential": {"cubic_cell_side_angstrom": 11.026, "positions_angstrom": {"Ga": [[0.977, 8.38, 5.369], [3.902, 5.163, 0.528], [10.035, 6.333, 5.437], [7.531, 7.342, 4.719], [10.735, 7.868, 10.146]], "In": [[8.679, 8.633, 7.357], [0.632, 0.107, 7.818], [0.835, 10.857, 3.449], [9.878, 2.314, 2.309], [3.623, 4.067, 8.706], [10.176, 7.466, 2.192], [9.415, 10.316, 1.381], [2.5, 7.487, 2.658], [3.038, 10.609, 5.541], [3.789, 2.501, 3.695], [2.069, 5.42, 5.513], [6.906, 4.62, 6.329], [7.658, 8.816, 10.338], [4.443, 1.247, 10.426], [2.174, 8.17, 8.349], [9.308, 10.569, 4.971], [5.869, 6.635, 8.866], [10.184, 2.948, 5.646], [4.99, 9.785, 8.121], [6.199, 10.705, 5.402], [8.789, 4.946, 10.626], [4.362, 8.648, 0.112], [1.259, 10.554, 0.028]], "O": [[6.619, 4.557, 4.244], [0.321, 3.439, 1.324], [2.877, 10.326, 7.673], [9.996, 6.424, 0.33], [8.425, 2.315, 9.196], [2.705, 9.405, 1.15], [6.154, 2.363, 10.724], [10.006, 3.937, 3.728], [7.494, 5.256, 9.077], [0.079, 2.034, 7.265], [4.729, 9.338, 5.884], [0.664, 1.191, 9.822], [8.227, 6.364, 6.164], [8.634, 10.579, 10.434], [5.164, 10.379, 10.131], [6.083, 7.333, 3.649], [9.001, 6.596, 3.724], [3.777, 6.874, 1.163], [5.209, 1.733, 2.399], [4.483, 1.238, 5.406], [8.289, 1.135, 1.607], [8.223, 2.913, 6.358], [10.393, 1.259, 4.21], [10.399, 8.005, 6.285], [6.755, 8.567, 8.347], [10.212, 9.475, 3.376], [10.597, 4.293, 9.676], [8.315, 8.546, 1.505], [8.039, 4.042, 1.393], [0.109, 0.536, 1.592], [7.569, 0.454, 4.19], [0.735, 9.457, 9.206], [6.286, 0.389, 7.403], [10.963, 8.893, 0.677], [4.09, 7.998, 9.087], [2.736, 0.617, 3.589], [2.819, 1.057, 0.628], [9.183, 7.894, 9.211], [3.549, 6.363, 4.239], [0.645, 6.691, 4.455], [0.89, 10.339, 5.766], [4.65, 4.339, 2.005], [2.474, 4.234, 10.731], [10.867, 4.918, 6.323], [9.309, 10.737, 7.094], [4.881, 5.111, 9.982], [1.001, 6.211, 1.929], [5.568, 3.573, 7.608], [5.462, 6.244, 6.814], [2.181, 3.745, 4.169], [3.646, 1.997, 8.692], [6.189, 7.596, 0.035], [2.073, 9.057, 3.943], [2.356, 7.579, 6.4], [1.006, 6.736, 9.418], [5.477, 9.94, 2.001], [2.269, 4.863, 7.478], [7.744, 9.044, 5.441]], "Zn": [[1.517, 2.48, 0.125], [6.643, 0.422, 2.496], [6.213, 3.23, 1.51], [8.126, 1.304, 7.508], [0.747, 5.266, 0.107], [6.486, 8.243, 2.031], [0.466, 5.181, 8.196], [4.899, 1.82, 7.195], [5.164, 5.574, 3.443], [10.382, 2.479, 9.034], [6.726, 3.472, 9.181], [4.395, 7.397, 5.712], [8.252, 4.746, 3.24], [0.821, 4.494, 2.927], [7.81, 1.24, 10.672], [3.764, 10.906, 2.064]]}}, "structure_relaxed_by_dft": {"cubic_cell_side_angstrom": 10.967, "positions_angstrom": {"Ga": [[0.949, 8.402, 5.308], [3.892, 5.09, 0.558], [9.959, 6.342, 5.398], [7.44, 7.328, 4.768], [10.683, 7.804, 10.125]], "In": [[8.645, 8.622, 7.359], [0.634, 0.119, 7.775], [0.835, 10.858, 3.397], [9.765, 2.345, 2.271], [3.58, 4.03, 8.669], [10.163, 7.398, 2.238], [9.364, 10.252, 1.394], [2.498, 7.491, 2.62], [3.025, 10.575, 5.489], [3.785, 2.528, 3.632], [2.021, 5.43, 5.463], [6.878, 4.591, 6.326], [7.631, 8.733, 10.312], [4.396, 1.224, 10.386], [2.161, 8.104, 8.296], [9.282, 10.542, 4.965], [5.839, 6.589, 8.815], [10.17, 2.96, 5.588], [4.971, 9.73, 8.076], [6.175, 10.693, 5.359], [8.741, 4.912, 10.539], [4.384, 8.583, 0.14], [1.252, 10.476, 0.019]], "O": [[6.542, 4.472, 4.232], [0.284, 3.427, 1.286], [2.854, 10.268, 7.622], [9.915, 6.373, 0.376], [8.38, 2.34, 9.171], [2.692, 9.314, 1.144], [6.105, 2.323, 10.67], [9.943, 3.966, 3.695], [7.466, 5.218, 8.968], [0.136, 2.068, 7.2], [4.715, 9.311, 5.847], [0.643, 1.166, 9.747], [8.182, 6.327, 6.175], [8.622, 10.491, 10.362], [5.164, 10.313, 10.091], [5.992, 7.289, 3.69], [8.885, 6.591, 3.718], [3.852, 6.802, 1.218], [5.156, 1.627, 2.344], [4.479, 1.257, 5.347], [8.219, 1.116, 1.57], [8.215, 2.921, 6.323], [10.328, 1.294, 4.16], [10.348, 7.986, 6.287], [6.726, 8.526, 8.316], [10.186, 9.43, 3.387], [10.543, 4.285, 9.598], [8.275, 8.486, 1.521], [8.005, 3.996, 1.388], [0.089, 0.556, 1.549], [7.555, 0.474, 4.134], [0.719, 9.384, 9.156], [6.267, 0.398, 7.369], [10.923, 8.83, 0.714], [4.072, 7.944, 9.053], [2.718, 0.674, 3.558], [2.77, 1.018, 0.629], [9.135, 7.792, 9.175], [3.49, 6.338, 4.202], [0.581, 6.753, 4.342], [0.857, 10.338, 5.718], [4.584, 4.212, 2.053], [2.475, 4.173, 10.67], [10.853, 4.938, 6.246], [9.292, 10.714, 7.09], [4.887, 5.036, 9.951], [1.058, 6.165, 1.88], [5.511, 3.557, 7.566], [5.453, 6.238, 6.751], [2.15, 3.73, 4.153], [3.591, 1.959, 8.648], [6.186, 7.468, 0.027], [2.115, 9.071, 3.92], [2.315, 7.557, 6.335], [1.028, 6.678, 9.402], [5.439, 9.796, 1.974], [2.289, 4.904, 7.435], [7.706, 9.035, 5.446]], "Zn": [[1.479, 2.447, 0.12], [6.612, 0.342, 2.446], [6.203, 3.147, 1.524], [8.085, 1.326, 7.483], [0.749, 5.23, 0.092], [6.472, 8.1, 2.041], [0.471, 5.168, 8.133], [4.852, 1.804, 7.157], [5.099, 5.521, 3.449], [10.328, 2.473, 8.964], [6.633, 3.466, 9.17], [4.373, 7.383, 5.641], [8.167, 4.751, 3.226], [0.828, 4.465, 2.88], [7.752, 1.19, 10.578], [3.755, 10.836, 2.074]]}}, "run_times": ["melt and quench on the learned potential PET-MAD-S 1.6 (with VASP's single points, to correct its pressure), 6 runs (97 to 102 atoms): 3,204 to 7,986 s each on 16 vCPUs (AMD EPYC).", "r²SCAN+rVV10 relaxation in VASP, 6 runs (97 to 102 atoms): 819 to 13,927 s each on 16 vCPUs (AMD EPYC).", "r²SCAN response to a field in VASP, 4 runs (97 to 102 atoms): 2,497 to 4,582 s each on 16 vCPUs (AMD EPYC, Intel Xeon).", "r²SCAN+rVV10 force constants in VASP, 4 runs (97 to 102 atoms): 1,273 to 2,175 s each on 16 vCPUs (AMD EPYC).", "r²SCAN+rVV10 elastic constants in VASP, 6 runs (97 to 102 atoms): 2,625 to 7,771 s each on 16 vCPUs (AMD EPYC, Intel Xeon).", "HSE06 levels in VASP, 4 runs (97 to 102 atoms): 204 to 405 s each on 16 vCPUs (AMD EPYC, Intel Xeon).", "r²SCAN optical spectrum in VASP, 4 runs (97 to 102 atoms): 1,866 to 3,081 s each on 16 vCPUs (AMD EPYC, Intel Xeon)."]}